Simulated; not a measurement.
{"formula": "Zn2Ge3O8", "space_group": "C2/m", "property": "large polarons", "method": {"name": "r²SCAN, by Fröhlich's model and Feynman's solution of it, from the band masses, the Born charges and the vibrations at Γ", "program": "dft", "known_error": "In our tests on six simple semiconductors and halides, the electrons' coupling lay within 20% of the value that follows from measurements in five (listed by Devreese, arXiv:cond-mat/0004497) and was half of it in CuCl (whose measured phonon we took from memory), and holes, edges of d or f bands and compounds of Pb, Bi or Po weren't tested."}, "notes": ["Masses are in electron masses, at the polar phonons' energy from each band edge, and α is the Fröhlich coupling. The model leaves out short-range forces, which can trap a carrier whatever its α.", "Here k is in the reciprocal vectors of the cell that is given.", "The remaining notes are on the crystal's structure and ground state.", "The gap in r²SCAN is typically 20 to 30% too narrow, by our tests."], "caution": "The crystal's structure or ground state is in some doubt; see the notes after the results.", "structure": {"cell": {"a": 9.794, "b": 5.693, "c": 4.926, "beta": 101.47}, "sites": [["Zn", "4i", 0.2929, 0, 0.9027], ["Ge", "2a", 0, 0, 0], ["Ge", "4h", 0, 0.2578, 0.5], ["O", "4i", 0.0993, 0, 0.3664], ["O", "4i", 0.3944, 0, 0.6006], ["O", "8j", 0.1137, 0.2261, 0.8645]], "relaxed_in": "r²SCAN", "starting_structure": "a calculated one from the Alexandria database"}, "values": {"electron_frohlich_coupling": 1.34, "electron_polaron_binding_meV": 99, "electron_polaron_mass_m_e": 0.37, "hole_frohlich_coupling": 3.92, "hole_polaron_binding_meV": 301, "hole_polaron_mass_m_e": null, "mean_longitudinal_polar_phonon_meV": 73}, "ground_state": {"method": "r²SCAN", "program": "dft", "energy_above_hull_meV_per_atom": 34, "magnetic_order": "none"}, "notes_on_the_results": {"notes": ["ε∞ is 3.73 and ε₀ is 11.1, and 1/ε∞ − 1/ε₀, as a mean over directions, is 0.177. The longitudinal polar modes that screen most lie between 32 and 93 meV.", "Electrons, at Γ: the conductivity mass is 0.29, and α uses ⟨√m⟩² = 0.29. Summed over the polar modes, α is 1.34, and with a mean phonon of 72 meV the length √(ħ/2mω) is 13.4 Å. The polaron is bound by 98.9 meV, and its mass is 0.37.", "Holes, at the zone-boundary point k = (0, 0, 0.5): the conductivity mass is 1.8, and α uses ⟨√m⟩² = 2.5. Summed over the polar modes, α is 3.92, and with a mean phonon of 73 meV the length √(ħ/2mω) is 4.6 Å. The polaron is bound by 301 meV, and its mass is 10. With the band's anisotropy, the coupling is taken to add to the polaron's mass as α = 5.76 would in a round band. By direction and band, the masses run from about 0.73 to 19 or more, so one mass stands for them only roughly. The polaron's mass counts as no value, since at so strong a coupling it rises steeply with any error in α, and the carrier may trap itself. At Γ the valence bands are within 0.04 eV of this edge, which a parabola with that conductivity mass wouldn't be, so the holes' values are rough.", "The remaining notes are on the crystal's structure and ground state.", "Another structure of this formula, one from the Materials Project in space group P4_332, lies 28 meV per atom below the crystal."]}, "run_times": {"this_property": ["r²SCAN DFPT Γ-point phonons, permittivity and Born charges with their ground state (13 atoms, 135 k-points, further k-points of its own for the field's response): 37 s on 16 vCPUs (AMD EPYC).", "r²SCAN single point with band energies, 2 runs (13 atoms, 64 k-points, bands at 105 k-points): 17 to 23 s each on 4 vCPUs (AMD EPYC).", "Together these used 13 vCPU-minutes."]}}